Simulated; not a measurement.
{"formula": "Mn2ZnAl", "space_group": "P4/mmm", "property": "altermagnetism and spin splitting", "method": {"name": "r²SCAN", "program": "dft", "known_error": "Its classing of a given order agreed with a second analysis for all 137 antiferromagnets in our tests, so it is as sure as the calculated order and structure."}, "notes": ["In the calculated order, spins are opposed in half of the Mn–Mn pairs at 2.79 Å and in all at 3.62 Å. The real crystal's pattern can be another.", "The remaining notes are on the crystal's structure and ground state.", "r²SCAN can give a metal moments that are too large, or that the real one lacks, and can choose the wrong order.", "r²SCAN's large moments on Mn made several metals' volumes over 5% too large in our tests."], "caution": "The crystal's structure or ground state is in some doubt; see the notes after the results.", "values": {"is_altermagnet": false, "largest_spin_moment_within_a_sphere_μB": 3.51, "best_other_order_less_best_altermagnet_meV_per_magnetic_atom": -111}, "structure": {"cell": {"a": 3.949, "c": 3.62}, "sites": [["Mn", "2e", 0, 0.5, 0.5], ["Zn", "1a", 0, 0, 0], ["Al", "1c", 0.5, 0.5, 0]], "relaxed_in": "r²SCAN", "starting_structure": "a calculated one from the Alexandria database"}, "ground_state": {"method": "r²SCAN", "program": "dft", "energy_above_hull_meV_per_atom": 23, "magnetic_order": "antiferromagnetic"}, "notes_on_the_results": {"notes": ["It isn't an altermagnet, since a translation takes one spin's atoms to the other's, which makes the two spins' bands the same at every k-point. Of the orders that were searched, the best altermagnet lies 111 meV per Mn higher. That compares the best order of each sort on the structure and k-points of the search's rougher runs, and so leaves out what each gains by relaxing.", "The remaining notes are on the crystal's structure and ground state.", "Against the structure on which the magnetic orders were first compared, the lowest one's relaxation strains the crystal by up to 2.6%."]}}